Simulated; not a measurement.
{"formula": "Y2Sc", "space_group": "Cm", "property": "orbital make-up of the electronic states", "method": {"name": "r²SCAN, with Löwdin's projections of the states", "program": "our DFT code", "known_error": "In our tests on 61 crystals, our DFT code and VASP agreed within 0.05 eV on a centre and 1 point on a share nine times in ten, but another choice of orbitals often changes a share by 10 to 60% of itself, and typically moves a centre by 0.1 eV, or by 0.3 for an early metal's d and 0.7 for a metal's p."}, "notes": ["Our DFT code projects the states on free atoms' orbitals, made orthogonal by Löwdin's method, and our own script averages over energy, so counts and shares are approximate.", "A shell's centre is the mean energy of the middle 80% of its filled states, over all its element's atoms, and its marks are the means around their 10% and 90% points. Its count includes its share of the bonds, so a formally empty shell has one too.", "Energies are from the Fermi level, and states are counted down to −17 eV. A shell may have gaps between its marks, so its centre is a mean and needn't be a level. Weight in a distant band can pull a mark far out, and the centre too.", "Densities of states are of both spins, and are converged to about 5%, except beside narrow peaks and in dips. Those at the Fermi level are averaged over about 0.1 eV, so beside a steep edge they take in its tail.", "The rest of the states lies in shells that aren't named, such as most elements' outer s, or in no orbital, as between the atoms. Most metals' empty p shells aren't projected on, so their neighbours' counts and shares take in part of that weight.", "The d shells of Y and Sc are wide enough to take in part of the neighbours' states, so their weight in the filled states and at the Fermi level can be too high.", "The remaining notes are on the crystal's structure and ground state.", "r²SCAN can give a metal moments that are too large, or that the real one lacks, and can choose the wrong order."], "caution": "The crystal's structure or ground state is in some doubt; see the notes after the results.", "structure": {"cell": {"a": 12.925, "b": 3.537, "c": 8.35, "beta": 104.79}, "sites": [["Y", "2a", 0, 0, 0], ["Y", "2a", 0.0517, 0, 0.6049], ["Y", "2a", 0.3276, 0, 0.6683], ["Y", "2a", 0.669, 0, 0.3257], ["Sc", "2a", 0.3862, 0, 0.2703], ["Sc", "2a", 0.7246, 0, 0.9495]], "relaxed_in": "r²SCAN", "starting_structure": "a calculated one from the Alexandria database"}, "values": {"filled_shells": {"Y 4d": {"electrons_per_atom": 2.1, "centre_eV": -1.03, "lower_mark_eV": -2.2, "upper_mark_eV": -0.3}, "Sc 3d": {"electrons_per_atom": 1.7, "centre_eV": -0.84, "lower_mark_eV": -1.9, "upper_mark_eV": -0.2}}, "states_at_the_fermi_level_per_eV_per_atom": 0.86, "mean_states_per_eV_per_atom_in_ranges_from_the_fermi_level": {"−1.5 to 0 eV": 1.21, "−0.3 to 0 eV": 0.92, "0 to 0.3 eV": 0.91, "0 to 1.5 eV": 1.63}, "shares_at_the_fermi_level_percent": {"Y 4d": 58, "Sc 3d": 30, "the rest": 12}, "states_at_the_fermi_level_per_eV_per_atom_of_its_element": {"Y 4d": 0.75, "Sc 3d": 0.76}}, "ground_state": {"method": "r²SCAN", "program": "our DFT code", "energy_above_hull_meV_per_atom": 45, "magnetic_order": "ferromagnetic", "kind_of_order_is_decided_in_this_method": false}, "notes_on_the_results": {"notes": ["Within 1.5 eV of the Fermi level the density of states, per eV and atom and averaged over about 0.1 eV, is highest (2.32) at +1.35 eV. Within 1.5 eV of the Fermi level it is lowest (0.86) at the Fermi level.", "The remaining notes are on the crystal's structure and ground state.", "Another structure of this formula, one from Alexandria in space group C2/m, lies 12 meV per atom below the crystal.", "The magnetic order is undecided, since the lowest states are too close to rank with confidence."]}, "run_times": {"this_property": ["Our DFT code, r²SCAN single point with density of states (6 atoms, 500 k-points, 2,888-point k-mesh for the density of states, spin-polarised): 2.6 min on 16 vCPUs (AMD EPYC)."]}}